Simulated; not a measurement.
{"formula": "CaWO4", "space_group": "Cmc2_1", "property": "phonon spectrum", "method": {"name": "harmonic phonons by finite displacements in r²SCAN", "program": "Our DFT code for the forces and phonopy 4.13 for the interpolation, with our own scripts for the force constants and sums", "known_error": "In our tests of r²SCAN, 11 of 136 crystals with a measured structure had an imaginary mode, and in 7 crystals whose lowest mode was at 20i to 73i cm⁻¹, VASP's lay within 9 cm⁻¹ of it."}, "notes": ["The force constants are from frozen waves at 6 distinct wavevectors, on a superlattice that is at least 7 Å across.", "The LO–TO splitting is from Born charges and ε∞ found by perturbation theory in our DFT code with r²SCAN.", "The optical frequencies at Γ are without the shift of the longitudinal modes.", "The zone's boundary is listed only where a wave doubles the cell.", "The dispersion's lines are in the reciprocal axes of the conventional cell, and run from Γ up to the wave that doubles the primitive cell. A point with * is interpolated, which is least sure for the lowest branches, and can make a real mode imaginary. At ζ = 0 the longitudinal modes have their shift for that direction. On a superlattice under 10 Å across, a low mode with * can be off by half or more, as one was in our test of HfVGe.", "A negative frequency is an imaginary one.", "Wavevectors q are in the reciprocal axes of the conventional cell. After ≡ comes the shortest equivalent one.", "The values leave out spin–orbit coupling.", "The remaining notes are on the crystal's structure and ground state.", "The gap in r²SCAN is typically 20 to 30% too narrow, by our tests."], "caution": "Some of these results are doubtful; see the notes after them.", "values": {"has_imaginary_modes": true, "most_imaginary_frequency_cm-1": -151, "most_imaginary_at": "Γ", "highest_frequency_cm-1": 975, "optical_frequencies_at_gamma_cm-1": [-151, -83, 70, 120, 133, 153, 154, 162, 179, 211, 227, 245, 261, 283, 294, 296, 297, 304, 351, 365, 369, 379, 389, 445, 453, 601, 604, 612, 621, 699, 760, 854, 899], "highest_longitudinal_frequency_at_gamma_cm-1": 906, "frequencies_at_zone_boundary_cm-1": {"q = (1, 0, 0) ≡ (0, 1, 0)": [-123, -85, 40, 71, 86, 97, 104, 123, 149, 152, 177, 188, 207, 241, 249, 260, 281, 282, 290, 305, 312, 372, 372, 377, 378, 417, 471, 473, 601, 613, 623, 669, 708, 847, 857, 906], "q = (1, 0, 1/2) ≡ (0, 1, 1/2)": [-106, -106, 72, 72, 91, 91, 113, 113, 140, 140, 195, 195, 211, 211, 257, 257, 303, 303, 312, 312, 348, 348, 367, 367, 419, 419, 435, 435, 607, 607, 613, 613, 763, 763, 897, 897], "q = (0, 0, 1/2)": [-95, -95, 74, 74, 114, 114, 129, 129, 132, 132, 178, 178, 192, 192, 261, 261, 285, 285, 306, 306, 356, 356, 376, 376, 423, 423, 446, 446, 613, 613, 622, 622, 764, 764, 898, 898], "q = (1/2, 1/2, 0)": [-82, 34, 93, 100, 101, 133, 150, 157, 173, 175, 200, 207, 215, 242, 257, 260, 268, 310, 311, 318, 361, 388, 410, 419, 434, 442, 490, 491, 594, 595, 628, 673, 769, 772, 958, 975], "q = (1/2, 1/2, 1/2)": [26, 26, 81, 81, 121, 121, 145, 145, 174, 174, 204, 204, 238, 238, 268, 268, 298, 298, 349, 349, 368, 368, 413, 413, 429, 429, 486, 486, 592, 592, 647, 647, 774, 774, 964, 964]}, "dispersion_cm-1": {"(ζ, 0, 0)": {"ζ = 0": [-83, 0, 0, 0, 70, 120, 133, 135, 153, 154, 162, 211, 227, 245, 261, 283, 292, 294, 296, 297, 347, 351, 365, 369, 389, 445, 453, 456, 601, 604, 612, 699, 760, 854, 882, 899], "ζ = 1/2*": [-81, 57, 76, 93, 109, 126, 158, 163, 163, 176, 204, 208, 214, 242, 256, 261, 267, 306, 314, 318, 369, 380, 411, 417, 437, 443, 484, 495, 594, 596, 628, 673, 769, 772, 958, 975], "ζ = 1": [-123, -85, 40, 71, 86, 97, 104, 123, 149, 152, 177, 188, 207, 241, 249, 260, 281, 282, 290, 305, 312, 372, 372, 377, 378, 417, 471, 473, 601, 613, 623, 669, 708, 847, 857, 906]}, "(0, ζ, 0)": {"ζ = 0": [-151, -83, 0, 0, 0, 119, 120, 133, 153, 162, 170, 179, 227, 239, 245, 261, 283, 294, 297, 300, 304, 351, 369, 379, 389, 420, 445, 506, 601, 604, 621, 686, 699, 850, 854, 906], "ζ = 1/2*": [-138, -84, 28, 39, 49, 108, 129, 136, 140, 154, 174, 184, 218, 233, 255, 260, 286, 287, 294, 299, 306, 362, 368, 379, 385, 418, 453, 495, 602, 607, 622, 677, 705, 848, 856, 906], "ζ = 1": [-123, -85, 40, 71, 86, 97, 104, 123, 149, 152, 177, 188, 207, 241, 249, 260, 281, 282, 290, 305, 312, 372, 372, 377, 378, 417, 471, 473, 601, 613, 623, 669, 708, 847, 857, 906]}, "(0, 0, ζ)": {"ζ = 0": [-151, -83, 0, 0, 0, 70, 121, 135, 153, 154, 179, 191, 211, 227, 260, 261, 294, 296, 297, 304, 351, 351, 365, 379, 389, 409, 453, 468, 604, 612, 621, 681, 760, 766, 896, 899], "ζ = 1/4*": [-125, -85, 45, 65, 78, 91, 108, 137, 139, 143, 169, 184, 203, 229, 261, 264, 279, 298, 299, 301, 349, 363, 371, 379, 397, 418, 450, 461, 607, 611, 619, 657, 758, 769, 896, 900], "ζ = 1/2": [-95, -95, 74, 74, 114, 114, 129, 129, 132, 132, 178, 178, 192, 192, 261, 261, 285, 285, 306, 306, 356, 356, 376, 376, 423, 423, 446, 446, 613, 613, 622, 622, 764, 764, 898, 898]}}, "density_of_states": {"bin_width_cm-1": 50, "percent_of_modes": [2, 8, 10, 10, 9, 9, 8, 7, 8, 5, 0, 3, 6, 2, 0, 4, 1, 1, 3, 2], "percent_imaginary": 1.7}, "mean_frequency_cm-1": null, "zero_point_energy_meV_per_atom": null, "vibrational_entropy_J_per_K_mol_atoms": null, "isochoric_heat_capacity_J_per_K_mol_atoms": null}, "measured": ["Measured on CaWO4 (scheelite, I41/a): highest zone-centre phonon 912 cm⁻¹ (quoted from earlier observation).", "Measured on CaWO4 (I41/a): highest zone-centre phonon 911 cm⁻¹ (room-temperature Raman scattering)."], "structure": {"cell": {"a": 3.822, "b": 14.762, "c": 5.465}, "sites": [["Ca", "4a", 0, 0.1806, 0], ["W", "4a", 0, 0.4105, 0.0505], ["O", "4a", 0, 0.0865, 0.5879], ["O", "4a", 0, 0.3059, 0.2566], ["O", "4a", 0, 0.3418, 0.7792], ["O", "4a", 0, 0.4785, 0.389]], "relaxed_in": "r²SCAN", "starting_structure": "a calculated one from the Alexandria database"}, "ground_state": {"method": "r²SCAN", "program": "our DFT code", "energy_above_hull_meV_per_atom": 102, "magnetic_order": "none"}, "notes_on_the_results": {"notes": ["There are imaginary modes at 5 of the 6 wavevectors that were calculated. The lowest calculated mode is 151i cm⁻¹ at Γ. It has 61% of its kinetic energy on O and 33% on W, and moves the atoms mostly along a. O moves furthest. So the crystal would distort at 0 K, unless zero-point motion prevents it. Heat can make such a structure stable, which harmonic phonons can't show.", "The sums over the modes don't count as values, since they need every mode to be real. With every imaginary mode, which is 1.7% of all, taken as a real one of the same size, the sums over the zone give a mean frequency of 357 cm⁻¹, a zero-point energy of 66.4 meV per atom, and at 298 K an entropy of 21.3 and a heat capacity of 19.1 J/(K·mol of atoms). The lowest gap in the spectrum runs from 506 to 588 cm⁻¹.", "The remaining notes are on the crystal's structure and ground state.", "The crystal lies 102 meV per atom above another structure of this formula, a measured one (COD 9009627) in space group I4_1/a."]}, "run_times": {"this_property": ["Our DFT code, r²SCAN single point, 25 runs (12 atoms, 128 k-points): 14 to 23 s each on 4 vCPUs (AMD EPYC), summing to 7.1 min.", "Our DFT code, r²SCAN single point, 72 runs (24 atoms, 64 k-points): 8 to 18 s each on 16 vCPUs, summing to 14 min.", "Our DFT code, r²SCAN DFPT permittivity and Born charges with their ground state (12 atoms, 60 k-points, 200-point k-mesh for the density and further k-points of its own for the field's response): 20 s on 16 vCPUs (AMD EPYC).", "phonopy, phonon spectrum and thermal properties from given force constants (12 atoms): 4 s on 4 vCPUs (AMD EPYC).", "phonopy, phonon density of states from given force constants (12 atoms): 3 s on 4 vCPUs (AMD EPYC).", "phonopy, phonon dispersion from given force constants (12 atoms): 1 s on 4 vCPUs (AMD EPYC).", "Together these used 4.4 vCPU-hours."]}}